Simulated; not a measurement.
{"formula": "RbBaUSe4", "space_group": "I4mm", "property": "magnetic ground state among collinear orders", "method": {"name": "r²SCAN+rVV10", "program": "dft", "known_error": "On compounds of Ce, Yb and the actinides in our tests, it told rightly whether a magnet has a net moment or is an antiferromagnet in 29 of 41, and gave moments to 30 of 43 that have no magnetic order. Its competing phases and elements may have used any of our builds. Put on one zero, their energies agreed within 0.13 meV per atom in nine of ten, but about one magnetic run in fifty ended in another state."}, "notes": ["The moments are spins alone, and a site's is that within a sphere whose radius is about 0.4 of its atom's shortest bond.", "A label such as Se1 counts that element's sites, in the structure's order.", "The values with spin–orbit coupling rest on a further run, with no atom moved and the spins started along c. All the others leave it out. A small change in an actinide's spin doesn't show that the coupling matters little.", "A partly filled 5f shell has several states in r²SCAN, and a calculation can end in one that is up to 0.1 eV per atom above the lowest, with another gap and another ranking of the magnetic orders.", "The moments on uranium are the spins alone, without the orbital moment, which opposes the spin and is usually as large or larger. The real moments on uranium, and their order, may be quite different, or they may vanish.", "r²SCAN puts the filled 5f levels of uranium too high and the empty ones too low, so the real gap may be much wider than r²SCAN's.", "With spin–orbit coupling a gap in r²SCAN+rVV10 is usually too narrow, so it needn't be nearer the real one than the gap without."], "caution": "Some of these results are doubtful; see the notes after them.", "values": {"magnetic_order": "antiferromagnetic", "kind_of_order_is_decided_in_this_method": true, "net_moment_μB_per_formula_unit": 0.0, "site_moments_μB": {"U": [1.28, -1.28], "Se1": [0.06, -0.06], "Se2": [0.06, -0.06]}, "with_spin_orbit": {"sizes_of_spin_moments_μB": {"U": 1.17}}, "without_it_on_the_same_k_points": {"sizes_of_spin_moments_μB": {"U": 1.28}}, "list_of_orders": [{"order": "the ground state's order (spins opposed in all of the U–U pairs at 5.41 Å and half at 9.10 Å)", "energy_meV_per_magnetic_atom": -17.1}, {"order": "spins opposed in half of the U–U pairs at 5.41 Å and half at 9.10 Å", "energy_meV_per_magnetic_atom": -9.0}, {"order": "spins opposed in none of the U–U pairs at 5.41 Å and all at 9.10 Å", "energy_meV_per_magnetic_atom": -0.9}, {"order": "parallel spins", "energy_meV_per_magnetic_atom": 0}]}, "structure": {"cell": {"a": 5.409, "c": 16.51}, "sites": [["Rb", "2a", 0, 0, 0], ["Ba", "2a", 0, 0, 0.281], ["U", "2a", 0, 0, 0.6383], ["Se", "2a", 0, 0, 0.4773], ["Se", "2a", 0, 0, 0.802], ["Se", "4b", 0, 0.5, 0.1471]], "relaxed_in": "r²SCAN+rVV10", "starting_structure": "a calculated one from the Alexandria database"}, "ground_state": {"method": "r²SCAN+rVV10", "program": "dft", "energy_above_hull_meV_per_atom": 39}, "notes_on_the_results": {"notes": ["By their coarse meshes of k-points, the list's energies can be several meV off.", "Spins are opposed in all of the U–U pairs at 5.41 Å and in none at 7.65 Å. The spins form alternating (110) layers, 3.8 Å apart. The pairs that Se bridges at over 140° are U–Se–U at 5.41 Å (174°), all opposed.", "This is the lowest state found from five collinear starts. The list's distances and energies, per U, are from rougher runs with fewer k-points, on the structure relaxed from parallel spins. With the full k-points, and relaxed only where that promised a gain, this state lies 16.7 meV per U below parallel spins. Relaxing this order promised next to no gain, so its structure is the one to which the parallel start relaxed. The list leaves out the state without moments, which lies at +657."]}}